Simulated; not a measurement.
{"formula": "PdVO4", "space_group": "I4_1md", "property": "electric field gradients and quadrupole couplings", "method": {"name": "r²SCAN", "program": "dft", "known_error": "In our tests on 74 crystals, none a known magnet or with a U, 83 quadrupole couplings lay typically 10% from the measured ones, but small ones can be far off, and in four salts with nearly degenerate d orbitals Fe's Mössbauer splittings were mostly 1.6 to 3 times too large."}, "notes": ["The gradients are for atoms at rest. Vzz is the tensor's principal value of largest size. A coupling is the size of eQVzz/h, for the isotope's tabulated quadrupole moment Q (Stone, IAEA, INDC(NDS)-0833, 2021). A site's number counts its element's sites in the structure's order.", "The remaining notes are on the crystal's structure and ground state.", "Without a U, r²SCAN can turn an insulating oxide or halide with moments into a metal.", "r²SCAN can give a metal moments that are too large, or that the real one lacks, and can choose the wrong order."], "caution": "Some of these results are doubtful; see the notes after them.", "structure": {"cell": {"a": 6.403, "c": 5.997}, "sites": [["Pd", "4a", 0, 0, 0], ["V", "4a", 0, 0, 0.4981], ["O", "8b", 0, 0.303, 0.5091], ["O", "8b", 0, 0.3111, 0.9871]], "relaxed_in": "r²SCAN", "starting_structure": "a calculated one from the Alexandria database"}, "values": {"sites": {"Pd": {"Vzz_1e21_V_per_m2": null}, "V": {"Vzz_1e21_V_per_m2": 8.52, "asymmetry": 0.65, "Vzz_axis": "at right angles to c (towards a neighbouring O)", "isotope": "51V", "quadrupole_coupling_size_MHz": 10.7, "highest_NQR_line_MHz": 2.19}, "O1": {"Vzz_1e21_V_per_m2": 8.87, "asymmetry": 0.64, "isotope": "17O", "quadrupole_coupling_size_MHz": 5.49, "highest_NQR_line_MHz": 1.54}, "O2": {"Vzz_1e21_V_per_m2": -11.4, "asymmetry": 0.93, "isotope": "17O", "quadrupole_coupling_size_MHz": 7.08, "highest_NQR_line_MHz": 1.89}}}, "ground_state": {"method": "r²SCAN", "program": "dft", "energy_above_hull_meV_per_atom": 89, "magnetic_order": "antiferromagnetic"}, "notes_on_the_results": {"notes": ["In 10²¹ V/m², Vzz comes out as −6.23 (asymmetry 0.04) at Pd. That isn't given as a value, since it's what is left of large parts that cancel, on which our codes have disagreed.", "By Löwdin's projections, V's d orbitals hold 3.17 electrons, and dxy + dx²−y² − (dxz + dyz)/2 − dz² is +0.39, with z along the axis of Vzz. These counts move charge from anions to cations, so they compare only between sites with like neighbours, and to about 0.03 electron. A positive imbalance makes Vzz more positive, but uneven p orbitals, which aren't counted, often outweigh it.", "At O1 and O2, a coarser mesh of k-points may change the gradient by up to a quarter, or by 0.04 × 10²¹ V/m² where it is small.", "The gradients are those of the magnetic state, whose order, uneven filling of the orbitals or slight distortion can give a site a gradient or an asymmetry that the structure's symmetry forbids. Where it makes a site's atoms differ, the largest is given. Vzz runs from −6.23 to −6.00 at Pd. An NQR line leaves out the hyperfine field of that order, which would split it.", "Where the asymmetry is near 1, Vzz's sign and axis say little."]}, "run_times": {"this_property": ["r²SCAN single point with electric field gradients, 2 runs (24 atoms, spin-polarised): 79 s (360 k-points) and 2.4 min (768 k-points) on 16 vCPUs (AMD EPYC).", "r²SCAN single point (24 atoms, 360 k-points, spin-polarised): 77 s on 16 vCPUs (AMD EPYC).", "Together these used 81 vCPU-minutes."]}}